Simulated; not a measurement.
{"formula": "LaRhC2", "space_group": "P4_1", "property": "orbital make-up of the electronic states", "method": {"name": "r²SCAN, with Löwdin's projections of the states", "program": "our DFT code", "known_error": "In our tests on 61 crystals, our DFT code and VASP agreed within 0.05 eV on a centre and 1 point on a share nine times in ten, but another choice of orbitals often changes a share by 10 to 60% of itself, and typically moves a centre by 0.1 eV, or by 0.3 for an early metal's d and 0.7 for a metal's p."}, "notes": ["Our DFT code projects the states on free atoms' orbitals, made orthogonal by Löwdin's method, and our own script averages over energy, so counts and shares are approximate.", "A shell's centre is the mean energy of the middle 80% of its filled states, over all its element's atoms, and its marks are the means around their 10% and 90% points. Its count includes its share of the bonds, so a formally empty shell has one too.", "Energies are from the Fermi level, and states are counted down to −12 eV, or −17 for La 5d and C 2p. A shell may have gaps between its marks, so its centre is a mean and needn't be a level. Weight in a distant band can pull a mark far out, and the centre too.", "Densities of states are of both spins, and are converged to about 5%, except beside narrow peaks and in dips. Those at the Fermi level are averaged over about 0.1 eV, so beside a steep edge they take in its tail.", "The rest of the states lies in shells that aren't named, such as most elements' outer s, or in no orbital, as between the atoms. Most metals' empty p shells aren't projected on, so their neighbours' counts and shares take in part of that weight.", "The d shell of La is wide enough to take in part of the neighbours' states, so its weight in the filled states and at the Fermi level can be too high.", "The f shell of La is empty in the free atom, so its count is mixed in from other states, and its weight in the filled states and at the Fermi level depends much on the projection."], "caution": "The crystal's structure or ground state is in some doubt; see the notes after the results.", "structure": {"cell": {"a": 3.982, "c": 15.319}, "sites": [["La", "4a", 0.1509, 0.1501, 0], ["Rh", "4a", 0.3399, 0.3513, 0.5938], ["C", "4a", 0.1562, 0.6553, 0.1373], ["C", "4a", 0.3318, 0.3522, 0.4589]], "relaxed_in": "r²SCAN", "starting_structure": "a calculated one from the Materials Project"}, "values": {"filled_shells": {"La 5d": {"electrons_per_atom": 1.8, "centre_eV": -3.56, "lower_mark_eV": -8.4, "upper_mark_eV": -1.1}, "La 4f": {"electrons_per_atom": 0.2, "centre_eV": -2.25, "lower_mark_eV": -5.9, "upper_mark_eV": -0.6}, "Rh 4d": {"electrons_per_atom": 8.0, "centre_eV": -2.93, "lower_mark_eV": -6.2, "upper_mark_eV": -1.2}, "C 2p": {"electrons_per_atom": 3.1, "centre_eV": -5.09, "lower_mark_eV": -9.7, "upper_mark_eV": -1.6}}, "states_at_the_fermi_level_per_eV_per_atom": 0.063, "mean_states_per_eV_per_atom_in_ranges_from_the_fermi_level": {"−1.5 to 0 eV": 0.36, "−0.3 to 0 eV": 0.087, "0 to 0.3 eV": 0.19, "0 to 1.5 eV": 0.34}, "shares_at_the_fermi_level_percent": {"Rh 4d": 33, "La 5d": 31, "C 2p": 22, "La 4f": 5, "the rest": 9}, "states_at_the_fermi_level_per_eV_per_atom_of_its_element": {"La 5d": 0.079, "La 4f": 0.013, "Rh 4d": 0.082, "C 2p": 0.028}}, "ground_state": {"method": "r²SCAN", "program": "our DFT code", "energy_above_hull_meV_per_atom": 0, "magnetic_order": "none"}, "notes_on_the_results": {"notes": ["Within 1.5 eV of the Fermi level the density of states, per eV and atom and averaged over about 0.1 eV, is highest (0.72) at the lower end of that range. Within 1.5 eV of the Fermi level it is lowest (0.057) at −0.05 eV.", "The remaining notes are on the crystal's structure and ground state.", "The ground state's bands, in r²SCAN, touch or overlap only slightly, and that functional can close a real gap."]}, "run_times": {"this_property": ["Our DFT code, r²SCAN single point with density of states (16 atoms, 243 k-points, 1,445-point k-mesh for the density of states): 95 s on 16 vCPUs (Intel Xeon)."]}}